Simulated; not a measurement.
{"formula": "Y2Se", "space_group": "P-3m1", "property": "plasma frequency and Fermi velocity", "method": {"name": "r²SCAN+rVV10", "program": "The DFT code and BoltzTraP2 26.3.1", "known_error": "In our tests on 28 metals, its plasma frequencies missed the measured ones by 13% in the median and were mostly too high, most of all in the magnets Fe and FeSn, at 1.7 and 2.6 times the measured."}, "notes": ["BoltzTraP2 interpolated the bands from 147 irreducible k-points. The sums over the Fermi surface are at 300 K, without spin–orbit coupling. The plasma frequency is Drude's, unscreened. All electrons are taken to have one mean free path λ, which isn't calculated. Correlations that make electrons heavier are left out.", "These are the figures of the magnetic order that is given, and can change much with that order.", "The remaining notes are on the crystal's structure and ground state.", "r²SCAN+rVV10 can give a metal moments that are too large, or that the real one lacks, and can choose the wrong order."], "structure": {"cell": {"a": 3.847, "c": 6.484}, "sites": [["Y", "2d", "1/3", "2/3", 0.2816], ["Se", "1a", 0, 0, 0]], "relaxed_in": "r²SCAN+rVV10", "starting_structure": "a calculated one from the Alexandria database"}, "values": {"plasma_frequency_eV": 1.56, "rms_fermi_velocity_1e5_m_per_s": 2.1, "resistivity_times_mean_free_path_1e-16_ohm_m2": 43.9, "lowest_plasma_frequency_eV": 1.3, "highest_plasma_frequency_eV": 1.68, "resistivity_times_mean_free_path_along_best_axis_1e-16_ohm_m2": 37.7, "resistivity_times_mean_free_path_along_worst_axis_1e-16_ohm_m2": 65.8}, "ground_state": {"method": "r²SCAN+rVV10", "program": "dft", "energy_above_hull_meV_per_atom": 0, "magnetic_order": "antiferromagnetic"}, "notes_on_the_results": {"notes": ["The plasma frequency is 1.68 eV in the ab plane and 1.30 along c, with a root mean square of 1.56. On their own k-mesh, these sums have 0.59 states per eV and atom at the Fermi level.", "The resistivity times λ is 37.7 × 10⁻¹⁶ Ω m² in the ab plane and 65.8 along c, with a harmonic mean of 43.9."]}, "run_times": {"this_property": ["r²SCAN+rVV10 single point with band energies, 3 runs (6 atoms, 1,445 k-points, spin-polarised): from 18 s (bands at 69 k-points) to 23 s (bands at 147 k-points) on 16 vCPUs (AMD EPYC), summing to 62 s.", "BoltzTraP2, band interpolation and Boltzmann transport, 2 runs (6 atoms, 8 bands): 4 s (69 irreducible k-points) and 5 s (147 irreducible k-points) on 4 vCPUs (AMD EPYC).", "Together these used 17 vCPU-minutes."]}}